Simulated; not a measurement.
{"material": "amorphous SiO₂/largely crystalline HfO₂ with an oxide layer of 50% Nb and 50% Tb", "family": "dipole layers between amorphous silica and largely crystalline hafnia", "design": {"dopant": "Nb", "codopant": "Tb", "share": 50}, "added_cations_1e14_per_cm2": {"Nb": 3.63, "Tb": 3.63}, "method": "Learned potentials made this structure. NEP89 quenched the two films, and PET-MAD relaxed them, and then, with every mass set to 25 u, melted the middle of the stack at 5000 K, held it at 3200 K for 4.5 ps, cooled it to 1400 K in 9 ps and then to 100 K, and relaxed it. r²SCAN in our DFT code at 500 eV (PAW, Γ point, dipole correction) then relaxed it for up to 12 steps, towards 0.12 eV/Å. Atoms tagged 0 stayed where the potentials put them, and those tagged 2 moved as one body. The undoped stacks' and crystalline oxides' values were calculated beforehand in our DFT code, with the same PAW files. A threshold shift is the vacuum step of a blank, which is the same stack with a layer of HfO₂, less this stack's. The learned potential is poor for open 4f shells, so it melted Y in place of Tb, and only the DFT relaxation tells the two apart. There Tb is trivalent, with its 4f electrons held in the core, so their levels are left out of the gap.", "check_against_measurements": "This method missed its check: for six elements, differences between mean shifts were 0.32 V off, where 0.25 was allowed and predicting no change gives 0.44. That supports a large change's direction, and not its size. The other quantities are unchecked. No measured shift was compared for Nb. No measured shift was compared for Tb.", "limits": "There is no silicon channel, gate metal or fixed charge, and the layer was put at the interface by hand. The potentials have no explicit long-range electrostatics. PET-MAD's energies favour large dipoles more than r²SCAN's do, so it probably exaggerates differences between layers. The slab's free faces can set its gap. The melt's height is fixed by an assumed volume for each oxide, which the added thickness mostly repeats.", "note": "This is one small glass. Its step scatters from glass to glass by 0.6 to 1.2 V, depending on the layer, so only the mean of many is a prediction. A state's shares are as our DFT code divides it among the atoms, and another division would give other shares.", "caution": "Some of these results are doubtful; see the notes after them.", "zero_of_the_shifts": "The blank only adds HfO₂ to HfO₂, which should shift nothing, yet its vacuum step lies 0.26 ± 0.05 V from that of the stack with no layer, for an unknown cause. So the zero of these shifts is unsure by about that much, and those from the blank were mostly more negative than the measured ones. This layer's mean shift is negative from the blank and positive from the stack with no layer, so the calculation doesn't show which way it moves a threshold.", "threshold_shift_of_all_cells_V": {"mean": -0.138, "standard_error": 0.072, "cells": 128, "mean_from_the_stack_with_no_layer": 0.127}, "r2SCAN": {"vacuum_step_hafnia_less_silica_eV": -1.999, "slab_gap_eV": 3.516, "highest_filled_state_shares": {"O": 0.95, "Si": 0.03, "Hf": 0.0, "Tb": 0.01, "Nb": 0.01}, "lowest_empty_state_shares": {"O": 0.33, "Si": 0.02, "Hf": 0.0, "Tb": 0.03, "Nb": 0.62}, "threshold_shift_V": 0.584, "largest_force_left_eV_per_angstrom": 0.251, "dopants": {"Nb": {"effective_coordination_number": 4.78, "oxygen_bond_angstrom": 1.926, "share_of_its_oxygens_on_Si": 0.47, "share_of_its_oxygens_on_Hf": 0.37}, "Tb": {"effective_coordination_number": 5.63, "oxygen_bond_angstrom": 2.308, "share_of_its_oxygens_on_Si": 0.47, "share_of_its_oxygens_on_Hf": 0.35}}, "Si_O_Si_bridges": 40, "oxygens_on_one_Si": 16, "O_O_bonds": 0}, "structure_from_the_learned_potentials": {"cell_angstrom": [10.5, 10.5, 29.0], "elements": "O O O O O Si Si O Si Si Si O Si Si O O O Si O Si Si O O Si Si Si O O O O O Si O O O O O O O O Si O O O Si O O O O O O O O Si O O O Si Si O Si Si Si O Si O Si O O O O O Hf O O O Hf O Hf O O O O O O O Hf O O O Hf Hf O O O O Hf O O O O O O Hf Hf O Hf O Hf O O Hf O O Hf Hf O O Hf O Hf O Hf O Hf O Hf O O Hf O Hf O O Hf O O O O O O O Hf Hf Tb O O O Tb O O O O Tb O O Nb Nb O O O Nb O O Nb O O Tb", "tags": "101011000000111100101101001100010011001110100001010111001011010010110110211222221212112212212221212111111112222111222112211211122212121221211211111111111111111111111111", "positions_angstrom": [[8.864, 7.482, 9.891], [6.463, 9.793, 5.032], [8.478, 6.135, 12.084], [7.145, 3.904, 5.413], [6.445, 4.37, 12.364], [9.164, 0.847, 8.756], [5.062, 9.721, 5.87], [4.737, 3.018, 5.956], [2.286, 0.317, 5.95], [1.471, 7.931, 7.219], [6.609, 5.971, 8.306], [3.157, 4.156, 7.686], [1.516, 6.98, 10.145], [9.19, 6.073, 10.622], [1.304, 7.959, 8.865], [4.642, 7.717, 18.324], [5.326, 6.929, 7.931], [5.747, 4.28, 6.148], [1.825, 7.855, 11.493], [3.699, 2.698, 7.146], [8.267, 8.904, 10.383], [5.054, 3.843, 10.168], [3.79, 0.089, 5.314], [9.52, 2.3, 14.959], [8.681, 3.822, 5.981], [6.807, 9.943, 8.3], [9.295, 10.063, 9.799], [1.49, 6.059, 13.535], [4.597, 8.189, 5.761], [6.177, 4.528, 7.699], [0.676, 4.201, 8.325], [4.122, 2.561, 9.898], [8.748, 3.639, 7.601], [8.982, 10.395, 5.093], [0.286, 6.117, 10.758], [6.664, 5.833, 9.933], [1.889, 9.407, 6.662], [8.011, 6.479, 7.585], [9.74, 2.17, 9.5], [7.541, 0.9, 8.53], [2.176, 4.352, 8.948], [4.516, 2.015, 8.365], [3.069, 0.569, 13.349], [9.978, 0.842, 7.31], [9.97, 1.032, 5.694], [5.452, 10.163, 7.41], [8.366, 7.775, 5.27], [2.558, 3.086, 9.894], [2.732, 6.909, 6.967], [7.959, 8.795, 11.964], [0.962, 0.732, 5.086], [3.7, 7.659, 13.471], [4.234, 1.576, 11.183], [1.19, 7.496, 12.97], [9.45, 2.54, 5.334], [2.49, 1.681, 6.824], [4.686, 6.068, 11.635], [7.912, 9.303, 5.611], [4.681, 6.412, 13.2], [6.795, 9.134, 9.677], [9.066, 6.73, 6.325], [5.772, 4.974, 11.042], [4.341, 6.862, 6.622], [4.889, 5.607, 5.716], [3.904, 1.857, 12.782], [9.337, 5.275, 5.643], [9.723, 3.665, 8.866], [4.316, 5.266, 14.294], [0.046, 7.358, 6.655], [2.496, 5.778, 9.651], [8.986, 4.642, 9.919], [7.828, 9.237, 7.245], [9.675, 9.453, 22.428], [4.204, 5.943, 20.296], [1.747, 2.68, 16.439], [0.288, 0.704, 22.148], [7.006, 7.703, 23.518], [5.855, 2.453, 23.958], [4.416, 2.451, 22.438], [3.047, 9.445, 23.9], [9.571, 9.464, 20.286], [0.603, 5.954, 23.964], [6.157, 7.022, 13.719], [5.856, 5.957, 23.958], [3.918, 4.175, 18.275], [9.048, 2.546, 20.182], [7.007, 4.204, 23.524], [3.046, 5.948, 23.912], [4.238, 9.443, 20.296], [0.288, 4.202, 22.151], [9.672, 2.454, 22.43], [2.974, 7.677, 19.778], [3.01, 0.702, 21.953], [5.535, 4.201, 22.142], [3.046, 2.444, 23.917], [6.27, 9.506, 16.8], [9.674, 5.954, 22.426], [7.106, 9.288, 19.752], [0.603, 2.451, 23.968], [8.995, 4.984, 17.932], [9.66, 0.636, 18.286], [4.115, 2.436, 20.272], [6.627, 1.093, 18.855], [5.183, 2.452, 18.237], [0.388, 6.094, 18.45], [9.554, 7.739, 18.32], [0.379, 9.397, 18.495], [5.537, 7.7, 22.132], [4.418, 5.95, 22.437], [3.013, 7.689, 21.952], [8.294, 2.457, 23.896], [8.319, 7.71, 19.875], [0.932, 4.084, 18.539], [6.482, 3.857, 18.966], [1.755, 7.699, 23.537], [1.753, 4.198, 23.544], [8.263, 4.203, 21.939], [1.735, 9.404, 20.042], [5.4, 5.664, 18.584], [8.263, 0.708, 21.938], [7.004, 0.704, 23.521], [1.756, 5.963, 19.979], [2.818, 0.646, 19.824], [8.294, 9.454, 23.888], [2.627, 4.079, 19.861], [5.906, 5.841, 16.704], [8.344, 0.657, 19.767], [3.01, 4.191, 21.96], [0.604, 9.451, 23.965], [4.42, 9.45, 22.43], [4.158, 0.671, 18.279], [1.755, 0.699, 23.539], [5.667, 2.387, 16.331], [0.291, 7.704, 22.143], [8.251, 4.38, 19.731], [5.855, 9.453, 23.951], [8.295, 5.957, 23.89], [1.586, 2.251, 19.806], [8.265, 7.701, 21.936], [7.025, 6.213, 19.672], [9.552, 5.946, 20.293], [5.533, 0.703, 22.136], [9.457, 4.895, 15.971], [5.515, 9.701, 18.631], [6.482, 0.634, 15.205], [1.657, 7.711, 18.197], [5.296, 1.908, 13.659], [0.134, 9.232, 16.349], [2.075, 4.308, 14.565], [2.995, 3.13, 13.097], [7.941, 2.314, 14.624], [8.342, 9.068, 14.628], [9.597, 2.686, 16.584], [6.076, 3.817, 14.387], [10.163, 0.877, 14.501], [3.436, 9.106, 15.937], [0.707, 2.229, 17.821], [8.054, 7.405, 13.396], [1.499, 8.891, 13.883], [1.62, 0.516, 18.042], [5.372, 9.588, 14.198], [3.519, 9.438, 14.173], [8.402, 6.14, 14.851], [10.272, 3.654, 14.434], [10.208, 9.467, 14.661], [10.077, 7.852, 13.282], [0.616, 5.703, 16.381], [5.314, 7.759, 15.966]]}, "structure_after_r2SCAN": {"cell_angstrom": [10.5, 10.5, 29.0], "elements": "O O O O O Si Si O Si Si Si O Si Si O O O Si O Si Si O O Si Si Si O O O O O Si O O O O O O O O Si O O O Si O O O O O O O O Si O O O Si Si O Si Si Si O Si O Si O O O O O Hf O O O Hf O Hf O O O O O O O Hf O O O Hf Hf O O O O Hf O O O O O O Hf Hf O Hf O Hf O O Hf O O Hf Hf O O Hf O Hf O Hf O Hf O Hf O O Hf O Hf O O Hf O O O O O O O Hf Hf Tb O O O Tb O O O O Tb O O Nb Nb O O O Nb O O Nb O O Tb", "tags": "101011000000111100101101001100010011001110100001010111001011010010110110211222221212112212212221212111111112222111222112211211122212121221211211111111111111111111111111", "positions_angstrom": [[8.963, 7.496, 9.839], [6.463, 9.793, 5.032], [8.787, 6.255, 12.13], [7.145, 3.904, 5.413], [6.781, 4.416, 12.25], [9.165, 0.879, 8.734], [5.062, 9.721, 5.87], [4.737, 3.018, 5.956], [2.286, 0.317, 5.95], [1.471, 7.931, 7.219], [6.609, 5.971, 8.306], [3.157, 4.156, 7.686], [1.679, 7.031, 10.077], [9.371, 6.143, 10.619], [1.327, 7.996, 8.836], [5.48, 7.851, 18.164], [5.326, 6.929, 7.931], [5.747, 4.28, 6.148], [2.161, 7.984, 11.289], [3.699, 2.698, 7.146], [8.388, 8.932, 10.298], [5.14, 3.906, 10.162], [3.79, 0.089, 5.314], [10.103, 2.617, 14.838], [8.681, 3.822, 5.981], [6.807, 9.943, 8.3], [9.388, 10.08, 9.704], [1.996, 6.348, 13.428], [4.597, 8.189, 5.761], [6.177, 4.528, 7.699], [0.676, 4.201, 8.325], [4.214, 2.62, 9.901], [8.748, 3.639, 7.601], [8.982, 10.395, 5.093], [0.461, 6.228, 10.766], [6.782, 5.862, 9.902], [1.889, 9.407, 6.662], [8.011, 6.479, 7.585], [9.724, 2.197, 9.502], [7.537, 0.906, 8.533], [2.189, 4.35, 8.946], [4.516, 2.015, 8.365], [3.64, 0.887, 13.6], [9.978, 0.842, 7.31], [9.97, 1.032, 5.694], [5.452, 10.163, 7.41], [8.366, 7.775, 5.27], [2.636, 3.132, 9.943], [2.732, 6.909, 6.967], [8.243, 8.944, 11.899], [0.962, 0.732, 5.086], [4.194, 8.044, 13.083], [4.441, 1.666, 11.203], [1.649, 7.758, 12.817], [9.45, 2.54, 5.334], [2.49, 1.681, 6.824], [4.928, 6.084, 11.67], [7.912, 9.303, 5.611], [5.096, 6.71, 13.125], [6.872, 9.126, 9.676], [9.066, 6.73, 6.325], [5.959, 4.985, 11.023], [4.341, 6.862, 6.622], [4.889, 5.607, 5.716], [4.586, 1.957, 12.822], [9.337, 5.275, 5.643], [9.722, 3.688, 8.868], [4.732, 5.787, 14.423], [0.046, 7.358, 6.655], [2.585, 5.786, 9.582], [9.115, 4.706, 9.954], [7.828, 9.237, 7.245], [10.578, 9.635, 22.214], [5.073, 6.1, 20.108], [2.463, 2.871, 16.213], [1.191, 0.886, 21.934], [7.91, 7.885, 23.305], [6.758, 2.635, 23.744], [5.319, 2.634, 22.224], [3.95, 9.627, 23.686], [10.463, 9.647, 20.064], [1.506, 6.136, 23.75], [6.633, 7.202, 13.593], [6.759, 6.139, 23.744], [4.767, 4.334, 18.082], [9.934, 2.72, 19.958], [7.911, 4.386, 23.31], [3.949, 6.13, 23.698], [5.112, 9.615, 20.1], [1.192, 4.384, 21.937], [10.576, 2.636, 22.216], [3.836, 7.844, 19.564], [3.913, 0.884, 21.739], [6.439, 4.384, 21.928], [3.95, 2.626, 23.703], [7.018, 9.617, 16.619], [10.577, 6.136, 22.213], [7.999, 9.463, 19.539], [1.507, 2.633, 23.754], [9.805, 5.209, 17.773], [10.497, 0.82, 18.063], [4.989, 2.606, 20.062], [7.488, 1.252, 18.641], [6.026, 2.605, 18.058], [1.229, 6.262, 18.254], [10.402, 7.916, 18.102], [1.238, 9.57, 18.251], [6.44, 7.882, 21.918], [5.322, 6.132, 22.223], [3.916, 7.872, 21.738], [9.198, 2.639, 23.682], [9.193, 7.882, 19.666], [1.779, 4.268, 18.352], [7.357, 4.005, 18.768], [2.659, 7.881, 23.323], [2.657, 4.38, 23.33], [9.166, 4.385, 21.725], [2.606, 9.573, 19.808], [6.273, 5.796, 18.418], [9.166, 0.89, 21.725], [7.907, 0.886, 23.307], [2.629, 6.141, 19.771], [3.662, 0.818, 19.611], [9.198, 9.636, 23.674], [3.486, 4.254, 19.66], [6.734, 5.925, 16.535], [9.214, 0.828, 19.553], [3.914, 4.373, 21.746], [1.508, 9.633, 23.751], [5.323, 9.632, 22.216], [5.0, 0.822, 18.088], [2.659, 0.882, 23.325], [6.284, 2.44, 16.127], [1.194, 7.886, 21.929], [9.107, 4.551, 19.543], [6.759, 9.635, 23.737], [9.198, 6.139, 23.677], [2.444, 2.43, 19.607], [9.169, 7.883, 21.722], [7.897, 6.382, 19.494], [10.439, 6.129, 20.089], [6.437, 0.886, 21.922], [10.09, 5.205, 15.802], [6.387, 9.884, 18.451], [7.265, 0.724, 14.958], [2.492, 7.873, 17.986], [6.111, 1.823, 13.375], [0.777, 9.493, 16.117], [2.672, 4.65, 14.526], [4.148, 3.422, 13.372], [8.523, 2.719, 14.572], [8.878, 9.452, 14.449], [10.32, 2.929, 16.464], [6.321, 3.906, 14.293], [10.703, 1.184, 14.335], [3.954, 8.991, 15.86], [1.485, 2.422, 17.629], [8.528, 7.651, 13.337], [2.012, 9.178, 13.652], [2.448, 0.711, 17.825], [5.874, 9.7, 14.206], [4.027, 9.609, 14.175], [9.068, 6.639, 14.888], [10.881, 3.958, 14.293], [10.758, 9.779, 14.458], [10.541, 8.14, 13.096], [1.347, 5.856, 16.182], [5.949, 7.855, 15.856]]}, "notes_on_the_results": {"known_limit": "Where our DFT code holds a lanthanide's 4f shell in the core, it uses pslibrary's PAW files with an added f projector. That projector was set by agreement with VASP, so a repeat in VASP isn't wholly independent. "}, "run_times": ["melt and quench of 2 cells with the learned potential PET-MAD, 64 runs (168 atoms): 2,110 to 5,756 s each on 4 vCPUs (AMD EPYC, Intel Xeon).", "r²SCAN relaxation in our DFT code, 128 runs (168 atoms): 141 to 1,227 s each on 16 vCPUs (AMD EPYC, Intel Xeon).", "HSE06 single point in our DFT code, 4 runs (168 atoms): 643 to 1,823 s each on 16 vCPUs (AMD EPYC, Intel Xeon)."]}